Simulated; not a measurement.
{"molecule": "ZnEt(NH2)", "what": "The cross section and rate for the ionisation of amido(ethyl)zinc by electrons, with its polarisability, in the gas", "formula": "C2H7NZn", "ligands": {"Et": "ethyl", "NH2": "amido"}, "about": "Each species is calculated as one molecule in vacuum, in its lowest form found. Molecules are chosen to fill series, and some have never been made.", "series": ["The ions of Zn(NH2)X, in the gas", "The ions of ZnEtX, in the gas", "The ions of ZnEt₂₋ₙ(NH2)ₙ, in the gas"], "method": {"structure": "The lowest form found of the neutral, a singlet, from starts that the learned potential OrbMol-v2 proposed. It was relaxed in ωB97X-D3(BJ), in PySCF.", "cross_section": "The binary-encounter-Bethe (BEB) model of Kim and Rudd (Phys. Rev. A 50, 3954), a formula with no fitted constant, on the binding and kinetic energies of Hartree–Fock orbitals from PySCF 2.15.1. Those are in def2-TZVP. The level with the largest share (92%) of the orbital that ωB97X-D3(BJ)'s ion lacks is moved to ωB97M-V's vertical ionisation energy, as is any that lies above that, and the others keep Hartree–Fock's energies, which are often too deep. The rates depend strongly on those levels, so they're rougher than the peak. It's the total over all the ions that a collision gives, but leaves out excitation followed by autoionisation. Orbitals of like energies are listed together. Atoms beyond Ne have that basis uncontracted, and SBKJC core potentials, after Huo and Kim (Chem. Phys. Lett. 319, 576). Ionisation from those cores is left out.", "on_G₀W₀'s_levels": "The same sum, on ωB97X-D3(BJ)'s orbitals in that basis, with their binding energies from PySCF's G₀W₀ (density-fitted, by analytic continuation), and with no level moved. Each estimates a band of the photoelectron spectrum, without spin–orbit coupling, though beyond about 20 eV a real band often breaks up into satellites. Levels that DFT puts deeper than 40 eV only keep DFT's energies, and are marked so. A level's make-up is Löwdin's, in the free atoms' orbitals.", "dipole_and_polarisability": "ωB97M-V without its VV10 term, in PySCF, with all electrons in x2c-TZVPPall and diffuse functions. The polarisability is the electronic part alone, from the dipole in small static fields."}, "checks_against_measurements": ["On 13 measured peak cross sections of main-group molecules (etchants, CO2 and halides of Si, Ga, Ge and Sn), BEB on Hartree–Fock's levels is off by a mean of 1.54 Å² (20.6%), and it misses the limits that were set beforehand (20% in values, 50% in their differences, and 85% of those with the right sign). Its mean signed error is -9.8%, and its largest is 3.71 Å². Its differences between related molecules are 38% off, and 10 of the 11 that are clearly not zero have the right sign. On those 13, BEB on G₀W₀'s levels is off by 22.7%, and misses the limits too. On 7 more (alcohols, oxides of nitrogen and C2H2), which are too few to judge, the two are off by 12.5% and 20.6%, or 16.1% and 19.5% with a rough value for SiMe4.", "The rates, and the cross sections away from the peak, aren't checked.", "On 240 measured photoelectron bands up to 20 eV, of 50 small closed-shell molecules with no metal (matched in order), G₀W₀ is off by a mean of 0.24 eV (1.6%) and at most 1.0 eV, which passes the limit of 3% that was set beforehand. On 58 measured first bands of closed shells, many with heavy atoms, G₀W₀ is off by a mean of 0.15 eV (1.3%) and at most 0.5 eV, which passes the limit of 3% that was set beforehand. Radicals' aren't checked.", "On 16 measured polarisabilities (of hydrides, halides, three metallocenes and OsO4), ωB97M-V is off by a mean of 0.31 Å³ (3.6%), which passes the limit of 6% that was set beforehand, as do its trends. It had no case like this one, so this counts as unchecked."], "vertical_ionisation_energy_eV": {"ωB97M-V": 8.9, "PBE0-D3(BJ)": 8.69, "r²SCAN-D4": 8.55, "B2GP-PLYP-D3(BJ)": 8.84, "CCSD(T)": 8.92}, "Hartree–Fock_orbitals_[binding_eV,kinetic_eV,electrons]": [[9.8, 40.9, 2, "moved to the ionisation energy"], [10.2, 34.6, 2], [13.0, 29.3, 2], [13.5, 37.7, 2], [13.5, 49.7, 2], [15.3, 28.6, 2], [15.9, 30.1, 2], [16.3, 39.3, 2], [20.6, 233.1, 2], [21.2, 297.6, 8], [22.5, 70.0, 2], [27.2, 35.5, 2], [29.2, 52.2, 2], [105.7, 151.2, 6], [158.0, 79.2, 2], [304.8, 435.9, 4], [421.8, 601.9, 2]], "BEB_cross_section_Å²": {"10 eV": 0.164, "12 eV": 0.692, "15 eV": 1.75, "20 eV": 4.07, "30 eV": 7.45, "50 eV": 10.4, "70 eV": 11.1, "100 eV": 11.0, "200 eV": 9.07, "500 eV": 5.64, "1000 eV": 3.54}, "its_peak": {"eV": 78, "Å²": 11.2}, "BEB_rate_coefficient_for_Maxwellian_electrons_m³_per_s": {"kT = 2 eV": {"value": 3.5e-16, "with_the_methods'_highest_and_lowest_ionisation_energies": [3.5e-16, 4e-16]}, "kT = 3 eV": {"value": 2.5e-15, "with_the_methods'_highest_and_lowest_ionisation_energies": [2.5e-15, 2.8e-15]}, "kT = 5 eV": {"value": 1.5e-14, "with_the_methods'_highest_and_lowest_ionisation_energies": [1.5e-14, 1.6e-14]}, "kT = 10 eV": {"value": 7.7e-14, "with_the_methods'_highest_and_lowest_ionisation_energies": [7.7e-14, 7.9e-14]}}, "on_G₀W₀'s_levels": {"G₀W₀_levels_[binding_eV,kinetic_eV,electrons,make-up]": [[9.0, 46.9, 2, "92% N 2p"], [9.9, 34.9, 2, "60% C 2p"], [12.4, 32.8, 2, "51% C 2p, 47% H 1s"], [12.6, 67.2, 2, "51% N 2p"], [12.7, 45.4, 2, "67% C 2p"], [14.4, 40.1, 2, "62% C 2p, 27% H 1s"], [14.9, 70.5, 2, "42% C 2p, 29% H 1s"], [15.4, 47.8, 2, "41% N 2p, 31% H 1s"], [16.7, 298.7, 6, "98% Zn 3d"], [16.8, 238.0, 4, "78% Zn 3d"], [20.0, 41.7, 2, "38% C 2s, 35% H 1s"], [23.8, 35.8, 2, "61% C 2s, 30% H 1s"], [25.5, 52.0, 2, "63% N 2s, 30% H 1s"], [90.1, 150.6, 6, "100% Zn 3p", "DFT's"], [137.4, 78.8, 2, "99% Zn 3s", "DFT's"], [279.0, 435.5, 4, "99% C 1s", "DFT's"], [390.8, 601.5, 2, "100% N 1s", "DFT's"]], "BEB_cross_section_Å²": {"10 eV": 0.148, "12 eV": 0.686, "15 eV": 1.9, "20 eV": 4.34, "30 eV": 7.93, "50 eV": 11.0, "70 eV": 11.9, "100 eV": 11.8, "200 eV": 9.9, "500 eV": 6.25, "1000 eV": 3.95}, "its_peak": {"eV": 81, "Å²": 11.9}, "BEB_rate_coefficient_for_Maxwellian_electrons_m³_per_s": {"kT = 2 eV": 3.6e-16, "kT = 3 eV": 2.7e-15, "kT = 5 eV": 1.6e-14, "kT = 10 eV": 8.2e-14}, "agreement": "Its first level, at 9.00 eV, is 1% above ωB97M-V's vertical ionisation energy. Its peak is 7% above that on Hartree–Fock's levels, and its rate at kT = 3 eV is 6% above theirs."}, "in_ωB97M-V": {"dipole_moment_D": 0.71, "mean_polarisability_Å³": 9.08}, "atoms_in_ωB97X-D3(BJ)_Å": "Zn 0.000 0.000 0.000; C -0.391 0.494 -2.865; C 0.361 0.996 -1.623; H -1.475 0.538 -2.729; H -0.151 1.090 -3.752; H -0.140 -0.545 -3.097; H 0.117 2.049 -1.441; H 1.440 0.973 -1.807; N -0.396 -0.991 1.475; H -0.979 -0.630 2.214; H 0.264 -1.647 1.865", "run_times": ["ωB97X-D3(BJ) relaxations of a neutral species, with its vibrations, and its single points in four functionals and with spin–orbit coupling, and its ions at that structure, its Hartree–Fock orbitals and its dipole in small fields, in PySCF (11 atoms): 573 s on 4 vCPUs (AMD EPYC).", "ωB97X-D3(BJ) single points of a neutral and its cation, with the neutral's Hartree–Fock orbitals and G0W0 levels, in PySCF (11 atoms): 80 s on 4 vCPUs (AMD EPYC)."]}